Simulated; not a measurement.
{"formula": "RbK2GaI4", "space_group": "P2/m", "property": "Bader charges", "method": {"name": "r²SCAN+rVV10, with Bader's analysis of the density", "program": "our DFT code", "known_error": "In our tests on over 100 crystals, our DFT code's and VASP's mean charges of an element differed by 0.01 e in the median, and by about 0.3 e at most, in perchlorates, where our DFT code's match a calculation with all the electrons."}, "notes": ["A Bader charge is not an oxidation state: in a salt it's usually smaller, and in an alloy it also counts how the atoms share the space.", "Our own script averages the atoms' charges, and gives any maximum of the density on a bond between two like atoms of a non-metal or metalloid to those atoms.", "The values leave out spin–orbit coupling.", "The remaining notes are on the crystal's structure and ground state.", "The gap of a halide in r²SCAN+rVV10 is typically 25 to 35% too narrow, by our tests."], "structure": {"cell": {"a": 8.542, "b": 4.927, "c": 8.556, "beta": 109.36}, "sites": [["Rb", "1a", 0, 0, 0], ["K", "1e", 0.5, 0.5, 0], ["K", "1g", 0.5, 0, 0.5], ["Ga", "1f", 0, 0.5, 0.5], ["I", "2m", 0.2423, 0, 0.7342], ["I", "2n", 0.2517, 0.5, 0.265]], "relaxed_in": "r²SCAN+rVV10", "starting_structure": "a calculated one from the Alexandria database"}, "values": {"mean_charges_e": {"Rb": 0.81, "K": 0.83, "Ga": 0.59, "I": -0.76}, "mean_basin_volumes_Å3": {"Rb": 28.9, "K": 23.0, "Ga": 27.6, "I": 59.1}}, "ground_state": {"method": "r²SCAN+rVV10", "program": "our DFT code", "energy_above_hull_meV_per_atom": 72, "magnetic_order": "none"}, "repeats": [{"of": "Bader's analysis", "report": ["The program critic2 divided VASP's r²SCAN+rVV10 density of our DFT code's structure among the atoms by Bader's method.", "Bader charges, in e, as each element's mean: Rb +0.81, K +0.82, Ga +0.59 and I −0.76."]}], "run_times": {"this_property": ["Our DFT code, r²SCAN+rVV10 single point with Bader charges (8 atoms, 120 k-points): 35 s on 4 vCPUs (Intel Xeon)."]}}